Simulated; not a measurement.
{"formula": "FeSe2", "space_group": "Pnnm", "property": "point defect", "of": {"defect": "O on Se's site"}, "method": {"name": "HSE06 supercell at one k-point, with the atoms held where r²SCAN left them after a search in PBEsol, and corrected for its size", "program": "VASP 6.6.1, with our DFT code for the band gap and the permittivities, and pydefect 0.10.1 for the correction"}, "notes": ["Charges from +2 to −2 were calculated, in a supercell of 48 atoms whose images lie 9.6 Å apart. There, at one mean-value k-point, away from Γ, VASP relaxed 22 defect structures with PBEsol, and then, with r²SCAN, the best at each charge that the defect held. A relaxation stops, often at its first step in the second functional, once it is predicted to gain under 4 meV more in the first or 8 meV in the second, and that gain is counted. One that runs out of steps may have up to 50 meV left. The size correction (after Kumagai and Oba) uses a static permittivity of 18 to 27 by axis.", "Each charge's spin was chosen at a k-point that splits degenerate levels, and in PBEsol unless another came close there, so a higher one may be the true one. An electron that might trap itself beside it wasn't sought. Only the nearest neighbours are listed, so longer bonds may be left out.", "HSE06 may make the gap of a non-magnetic compound of Fe far too wide, as it does pyrite's by over 1 eV, so levels may lie nearer one edge or both than is given."], "caution": "Some of these results are doubtful; see the notes after them.", "structure": {"cell": {"a": 4.783, "b": 5.759, "c": 3.583}, "sites": [["Fe", "2a", 0, 0, 0], ["Se", "4g", 0.2133, 0.3697, 0]], "relaxed_in": "r²SCAN", "starting_structure": "a measured one from the Crystallography Open Database"}, "values": {"host_band_gap_eV": 1.59}, "ground_state": {"method": "r²SCAN", "program": "our DFT code", "energy_above_hull_meV_per_atom": 21, "magnetic_order": "none"}, "notes_on_the_results": {"notes": ["VASP then ran HSE06 on five of the defect's structures and on the perfect cell, with the atoms held. Those are the states that were stable in r²SCAN or might become so, and the hybrid hasn't tested any other charge. The valence-band top is the perfect cell's highest level, moved by r²SCAN's step from its k-point to the true top, and the gap of 1.6 eV is HSE06's by our DFT code.", "As the Fermi level rises through the gap, the defect's charge seems to go from +2 to +1, then −1. (+2/+1) isn't settled, and came out 0.85 eV above the valence-band top and 0.74 eV below the conduction-band bottom. (+1/−1) isn't settled: at a charge of 0, a further electron may well be held like the one before it, but this method can't show by how much. Whatever that state's energy, the charges +1 and −1 cross 1.23 eV above the valence-band top and 0.36 eV below the conduction-band bottom, so the donor level is at least that deep. The charge of −1 may not be stable at all, since the state at a charge of 0 may lie lower.", "Counting from the valence-band top, the study from r²SCAN's energies, in the same gap, has (+2/0) at 0.49 eV; (0/−1) at 0.91 eV; (−1/−2) at 1.43 eV.", "At a charge of −1, with one unpaired electron and 53% of the atoms' spin on one O and one Se, it has 3 Fe at 2.02 to 2.54 Å and 1 Se at 2.73 Å, where Se had 3 Fe at 2.37 Å and 1 Se at 2.53 Å, and lies 0.4 Å off the site. At a charge of +1, with three unpaired electrons and 54% of the atoms' spin on one Fe, it has 3 Fe at 1.90 to 2.23 Å, where Se had 3 Fe at 2.37 Å and 1 Se at 2.53 Å (of which 1 Se is now 2.80 Å away). At a charge of +2, with two unpaired electrons and 63% of the atoms' spin on two Fe, it has 2 Fe at 1.78 to 1.88 Å, where Se had 3 Fe at 2.37 Å and 1 Se at 2.53 Å (of which 1 Fe is now 2.71 Å away and 1 Se is now 2.82 Å away), and lies 0.4 Å off the site.", "At a charge of 0, HSE06 leaves a force of 1.0 eV/Å, net of any in the perfect cell, on an atom of a localised state that misses being stable by 0.39 eV, so that state might gain up to some tenths of an eV by relaxing. At a charge of +2 a carrier has a wide orbital, which in so small a cell gains up to 0.17 eV too much by exchange with itself, so it may be bound that much less.", "At a charge of +2 the host's own atoms have taken moments in the hybrid, which the runs without spin lack. That can make it far too stable, so these levels and energies can't be trusted. This method has missed carriers that trap themselves on low-spin Co in its oxides, so it may miss one on Fe here, and a level near a band edge may in truth be deeper.", "These further numbers aren't settled. By HSE06's own states, at +2, +1, 0, −1 and −2, (+1/0) lies 0.02 eV inside the conduction band.", "In r²SCAN another spin lay about as low at a charge of 0. The hybrid wasn't run with that spin, so such a charge may be more stable than it seems here.", "The remaining notes are on the crystal's structure and ground state.", "At its size, the gap in r²SCAN is typically 20 to 40% too narrow, by our tests, and can be under half the real one."], "on_the_method": {"known_error": "This sort of defect wasn't checked systematically, but donors' levels deeper than 0.1 eV were 0.3 eV from measured ones on average, and anion vacancies' 0.5 eV."}}, "run_times": {"this_property": ["Our DFT code, r²SCAN single point (6 atoms, 90 k-points): 5 s on 4 vCPUs (AMD EPYC).", "Our DFT code, HSE06 single point with band energies (6 atoms, 192 k-points, bands at 8 k-points): 1.9 min on 16 vCPUs (AMD EPYC).", "Our DFT code, r²SCAN single point with band energies (6 atoms, 250 k-points, bands at 4 k-points): 8 s on 4 vCPUs (AMD EPYC).", "Our DFT code, r²SCAN DFPT Γ-point phonons, permittivity and Born charges with their ground state (6 atoms, 240 k-points, further k-points of its own for the field's response): 24 s on 16 vCPUs (AMD EPYC).", "pydefect, finite-size charge corrections, 29 runs: 2 to 3 s each on 4 vCPUs, summing to 64 s.", "Its runs, timed or not, include those on the perfect crystal, and the semilocal search for the defect's structures."]}}